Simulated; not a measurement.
{"formula": "Hf5Si3", "space_group": "I4/mcm", "property": "plasma frequency and Fermi velocity", "method": {"name": "r²SCAN", "program": "The DFT code and BoltzTraP2 26.3.1", "known_error": "In our tests on 28 metals, its plasma frequencies missed the measured ones by 13% in the median and were mostly too high, most of all in the magnets Fe and FeSn, at 1.7 and 2.6 times the measured."}, "notes": ["BoltzTraP2 interpolated the bands from 84 irreducible k-points. The sums over the Fermi surface are at 300 K, without spin–orbit coupling. The plasma frequency is Drude's, unscreened. All electrons are taken to have one mean free path λ, which isn't calculated. Correlations that make electrons heavier are left out."], "structure": {"cell": {"a": 6.871, "c": 12.367}, "sites": [["Hf", "4c", 0, 0, 0], ["Hf", "16l", 0.1635, 0.6635, 0.149], ["Si", "4a", 0, 0, 0.25], ["Si", "8h", 0.37, 0.87, 0]], "relaxed_in": "r²SCAN", "starting_structure": "a calculated one from the Alexandria database"}, "values": {"plasma_frequency_eV": 2.47, "rms_fermi_velocity_1e5_m_per_s": 2.06, "resistivity_times_mean_free_path_1e-16_ohm_m2": 18.1, "lowest_plasma_frequency_eV": 2.1, "highest_plasma_frequency_eV": 2.63, "resistivity_times_mean_free_path_along_best_axis_1e-16_ohm_m2": 16.8, "resistivity_times_mean_free_path_along_worst_axis_1e-16_ohm_m2": 21.4}, "ground_state": {"method": "r²SCAN", "program": "dft", "energy_above_hull_meV_per_atom": 79, "magnetic_order": "none"}, "notes_on_the_results": {"notes": ["The plasma frequency is 2.63 eV in the ab plane and 2.10 along c, with a root mean square of 2.47. On their own k-mesh, these sums have 1.00 states per eV and atom at the Fermi level.", "The resistivity times λ is 16.8 × 10⁻¹⁶ Ω m² in the ab plane and 21.4 along c, with a harmonic mean of 18.1.", "The remaining notes are on the crystal's structure and ground state.", "Another structure of this formula, one from the Materials Project in space group P6_3/mcm, lies 41 meV per atom below the crystal."]}, "run_times": {"this_property": ["r²SCAN single point with band energies, 3 runs (16 atoms, 144 k-points): from 14 s (bands at 30 k-points) to 36 s (bands at 320 k-points) on 16 vCPUs, summing to 75 s.", "BoltzTraP2, band interpolation and Boltzmann transport, 2 runs (16 atoms, 10 bands): 4 s (30 irreducible k-points) and 4 s (84 irreducible k-points) on 4 vCPUs (AMD EPYC).", "Together these used 21 vCPU-minutes."]}}